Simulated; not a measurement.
{"formula": "Sr8PdN4", "space_group": "R-3m", "property": "electric field gradients and quadrupole couplings", "method": {"name": "r²SCAN+rVV10", "program": "dft", "known_error": "In our tests on 74 crystals, 83 quadrupole couplings of various elements lay typically 10% from the measured ones, and within 25% four times in five, though small ones can be far off."}, "notes": ["The gradients are for atoms at rest. Vzz is the tensor's principal value of largest size. A coupling is the size of eQVzz/h, for the isotope's tabulated quadrupole moment Q (Stone, IAEA, INDC(NDS)-0833, 2021). A site's number counts its element's sites in the structure's order."], "caution": "Some of these results are doubtful; see the notes after them.", "structure": {"cell": {"a": 7.635, "c": 21.303}, "sites": [["Sr", "6c", 0, 0, 0.2294], ["Sr", "18h", 0.1647, 0.8353, 0.1023], ["Pd", "3a", 0, 0, 0], ["N", "3b", 0, 0, 0.5], ["N", "9d", 0.5, 0, 0.5]], "relaxed_in": "r²SCAN+rVV10", "starting_structure": "a calculated one from the Alexandria database"}, "values": {"sites": {"Sr1": {"Vzz_1e21_V_per_m2": 2.03, "asymmetry": 0.0, "isotope": "87Sr", "quadrupole_coupling_size_MHz": 15.0, "highest_NQR_line_MHz": 2.49}, "Sr2": {"Vzz_1e21_V_per_m2": -4.46, "asymmetry": 0.39, "isotope": "87Sr", "quadrupole_coupling_size_MHz": 32.9, "highest_NQR_line_MHz": 5.41}, "Pd": {"Vzz_1e21_V_per_m2": null}, "N1": {"Vzz_1e21_V_per_m2": 1.48, "asymmetry": 0.0, "Vzz_axis": "along c", "isotope": "14N", "quadrupole_coupling_size_MHz": 0.73, "highest_NQR_line_MHz": 0.547}, "N2": {"Vzz_1e21_V_per_m2": 0.62, "asymmetry": 0.43, "Vzz_axis": "at 48° to its shortest bond (to Sr)", "isotope": "14N", "quadrupole_coupling_size_MHz": 0.309, "highest_NQR_line_MHz": 0.265}}}, "ground_state": {"method": "r²SCAN+rVV10", "program": "dft", "energy_above_hull_meV_per_atom": 29, "magnetic_order": "none"}, "notes_on_the_results": {"notes": ["In 10²¹ V/m², Vzz comes out as +5.14 (asymmetry 0.00) at Pd. That isn't given as a value, since it's what is left of large parts that cancel, on which our codes have disagreed.", "By Löwdin's projections, N1's p orbital along the axis of Vzz holds 1.37 electrons, and the two across it 1.41 each on average; N2's p orbital along the axis of Vzz holds 1.40 electrons, and the two across it 1.40 each on average. These counts move charge from anions to cations, so they compare only between sites with like neighbours, and to about 0.03 electron. In our tests an imbalance of under 0.2 electron followed the gradient poorly.", "At Sr1 and Sr2, a coarser mesh of k-points may change the gradient by up to a quarter, or by 0.04 × 10²¹ V/m² where it is small."]}, "run_times": {"this_property": ["r²SCAN+rVV10 single point with electric field gradients, 2 runs (13 atoms): 11 s (320 k-points) and 19 s (675 k-points) on 16 vCPUs (AMD EPYC).", "r²SCAN+rVV10 single point (13 atoms, 320 k-points): 12 s on 16 vCPUs (AMD EPYC).", "Together these used 11 vCPU-minutes."]}}